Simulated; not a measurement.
{"formula": "LaNb7O19", "space_group": "P321", "property": "core-level shift in X-ray photoemission", "of": {"line": "Nb 3d", "reference": "niobium, in space group 229"}, "method": {"name": "r²SCAN without spin–orbit coupling, with a core electron taken out of one atom in a supercell of 162 atoms, and the valence electrons relaxed (ΔSCF). Our own script subtracts the reference crystal's result", "program": "VASP 6.6.1, with our DFT code and pydefect 0.10.1 for a charged supercell's images", "known_error": "In our tests on 16 lines of oxides with a gap, 11 shifts were 0.4 to 1.5 eV above the measured ones, by 1.1 on average, and the others, which were Ti's and those of the narrow-gap Bi₂O₂Se, were up to 0.8 below them."}, "notes": ["The hole leaves the supercell charged. The screening part includes a correction of +0.23 eV for its periodic images, with the electrons' permittivity of 5.8 to 6.0 that our DFT code gives in r²SCAN.", "Counted from the valence band's top, as the known error's measurements of such crystals are too, a shift tells as much of that top as of the atom's charge. Counted from the Fermi level, as most spectra are, the line would lie higher by up to that top's real distance from the conduction band. The top is r²SCAN's, whose error differs between kinds of state, so a small shift between two crystals with unlike tops may be the functional's.", "The sites of Nb are numbered as the structure lists them, and a value without a site is the mean over its atoms.", "A positive shift is a higher binding energy than the reference's. The initial-state part is from the level's depth in the ground state, and the screening part is positive where the hole is screened less well than in the reference. Satellites, vibrations and surfaces are left out.", "The level's depth is from the crystal's own cell, and the screening part from two runs of the supercell with the same settings, with the hole and without. There the hole's atom is a species of its own, and the others may have softer PAW files.", "The reference was calculated at its measured structure.", "The remaining notes are on the crystal's structure and ground state.", "The gap in r²SCAN is typically 20 to 30% too narrow, by our tests."], "structure": {"cell": {"a": 6.255, "c": 20.11}, "sites": [["La", "2d", "1/3", "2/3", 0.1537], ["Nb", "2d", "1/3", "2/3", 0.8414], ["Nb", "3e", 0.6448, 0, 0], ["Nb", "3f", 0.359, 0, 0.5], ["Nb", "6g", 0.0004, 0.359, 0.3124], ["O", "2d", "1/3", "2/3", 0.0226], ["O", "2d", "1/3", "2/3", 0.2854], ["O", "2d", "1/3", "2/3", 0.511], ["O", "2d", "1/3", "2/3", 0.6821], ["O", "3e", 0.2429, 0, 0], ["O", "3f", 0.757, 0, 0.5], ["O", "6g", -0.0002, 0.7546, 0.6927], ["O", "6g", 0.0347, 0.4133, 0.4032], ["O", "6g", 0.0537, 0.4287, 0.7907], ["O", "6g", 0.0575, 0.6206, 0.9058]], "relaxed_in": "r²SCAN", "starting_structure": "a measured one from the Crystallography Open Database"}, "values": {"binding_energy_from_the_valence_band_top_eV": 205.01, "binding_energy_shift_eV": 2.71, "initial_state_part_eV": 1.17, "screening_part_eV": 1.55, "binding_energy_from_the_valence_band_top_by_site_eV": {"Nb1": 204.97, "Nb2": 205.17, "Nb3": 204.97, "Nb4": 204.97}, "binding_energy_shift_by_site_eV": {"Nb1": 2.67, "Nb2": 2.87, "Nb3": 2.67, "Nb4": 2.67}, "initial_state_part_by_site_eV": {"Nb1": 1.08, "Nb2": 1.3, "Nb3": 1.17, "Nb4": 1.13}, "screening_part_by_site_eV": {"Nb1": 1.59, "Nb2": 1.57, "Nb3": 1.5, "Nb4": 1.54}, "counted_from": "the valence band's top", "reference_counted_from": "the Fermi level"}, "ground_state": {"method": "r²SCAN", "program": "our DFT code", "energy_above_hull_meV_per_atom": 0, "magnetic_order": "none"}, "run_times": {"this_property": ["Our DFT code, r²SCAN DFPT permittivity and Born charges with their ground state (54 atoms, 36 k-points, further k-points of its own for the field's response): 61 s on 16 vCPUs (AMD EPYC).", "pydefect, image-charge correction: 2 s on 4 vCPUs (Intel Xeon).", "Its runs, timed or not, include those on its reference."]}}